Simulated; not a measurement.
{"material": "amorphous SiO₂/largely crystalline HfO₂ with an oxide layer of 50% Mg and 50% Tm, at 3.6×10¹⁴ cations/cm²", "family": "thinner and thicker dipole layers between amorphous silica and largely crystalline hafnia", "design": {"dopant": "Mg", "codopant": "Tm", "share": 50, "cations": 4}, "added_cations_1e14_per_cm2": {"Mg": 1.81, "Tm": 1.81}, "method": "Learned potentials made this structure. NEP89 quenched the two films, and PET-MAD relaxed them, and then, with every mass set to 25 u, melted the middle of the stack at 5000 K, held it at 3200 K for 4.5 ps, cooled it to 1400 K in 9 ps and then to 100 K, and relaxed it. r²SCAN in our DFT code at 500 eV (PAW, Γ point, dipole correction) then relaxed it for up to 12 steps, towards 0.12 eV/Å. Atoms tagged 0 stayed where the potentials put them, and those tagged 2 moved as one body. The undoped stacks' and crystalline oxides' values were calculated beforehand in our DFT code, with the same PAW files. A threshold shift is the vacuum step of a blank, which is the same stack with a layer of HfO₂, less this stack's. The learned potential is poor for open 4f shells, so it melted Lu in place of Tm, and only the DFT relaxation tells the two apart. There Tm is trivalent, with its 4f electrons held in the core, so their levels are left out of the gap. The blank's layer has as many cations as this one. What HSE06 adds to the blank is taken from a blank with eight. No cell was tested for whether bonds still join the silica to the hafnia.", "check_against_measurements": "At this dose the method failed its check. With La, Al and Y, mean shifts from the blank were 0.165 V off, where predicting no shift gives 0.166, though the three came out in the measured order. From the stack with no layer, which wasn't the check's zero, they were 0.05 V off. The measured values were interpolated or scaled from other doses, and the other elements and quantities are unchecked at this one. Measured with Mg alone, in other stacks: −0.2 V (Ritzenthaler et al., ICICDT 2015) and −0.5 V (Sato et al., VLSI Symposium 2008), both at unknown doses. No measured shift was compared for Tm.", "limits": "There is no silicon channel, gate metal or fixed charge, and the layer was put at the interface by hand. The potentials have no explicit long-range electrostatics. PET-MAD's energies favour large dipoles more than r²SCAN's do, so it probably exaggerates differences between layers. The slab's free faces can set its gap. The melt's height is fixed by an assumed volume for each oxide, which the added thickness mostly repeats.", "note": "This is one small glass. Its step scatters from glass to glass by 0.6 to 1.2 V, depending on the layer, so only the mean of many is a prediction. A state's shares are as our DFT code divides it among the atoms, and another division would give other shares.", "caution": "Some of these results are doubtful; see the notes after them.", "zero_of_the_shifts": "The blank only adds HfO₂ to HfO₂, which should shift nothing, yet its vacuum step lies 0.21 ± 0.05 V from that of the stack with no layer, for an unknown cause. So the zero of these shifts is unsure by about that much, and those from the blank were mostly more negative than the measured ones.", "threshold_shift_of_all_cells_V": {"mean": -0.26, "standard_error": 0.084, "cells": 127, "mean_from_the_stack_with_no_layer": -0.047}, "r2SCAN": {"vacuum_step_hafnia_less_silica_eV": -2.172, "slab_gap_eV": 3.503, "highest_filled_state_shares": {"O": 0.94, "Si": 0.05, "Hf": 0.0, "Tm": 0.0, "Mg": 0.01}, "lowest_empty_state_shares": {"O": 0.4, "Si": 0.0, "Hf": 0.6, "Tm": 0.0, "Mg": 0.0}, "threshold_shift_V": 0.71, "largest_force_left_eV_per_angstrom": 0.33, "dopants": {"Mg": {"effective_coordination_number": 4.49, "oxygen_bond_angstrom": 2.0, "share_of_its_oxygens_on_Si": 0.7, "share_of_its_oxygens_on_Hf": 0.5}, "Tm": {"effective_coordination_number": 4.78, "oxygen_bond_angstrom": 2.177, "share_of_its_oxygens_on_Si": 0.5, "share_of_its_oxygens_on_Hf": 0.5}}, "Si_O_Si_bridges": 42, "oxygens_on_one_Si": 12, "O_O_bonds": 0}, "structure_from_the_learned_potentials": {"cell_angstrom": [10.5, 10.5, 28.0], "elements": "O Si O Si O O Si Si O Si O Si O O O O Si O O O O Si Si O O O Si O O O O O Si O O O O Si O O O O Si O O Si Si Si O O O Si O O Si O O O O O O Si Si O O O O O Si Si Si Si O O O O O Hf O Hf O Hf O O O O Hf O O O Hf O O O Hf Hf O O O O O Hf O O O Hf O O O O O Hf Hf Hf Hf Hf Hf O O Hf O O O O Hf Hf O Hf O O Hf O Hf O O O O Hf Hf Hf O O O O Tm Tm O O O O O Mg Mg", "tags": "110001111000001110101000011001101010100010010100000011001001111111111100121211121111221212211211111221221222122112122122212212122222111122121211111111111", "positions_angstrom": [[5.77, 2.276, 17.747], [6.558, 2.689, 11.322], [5.775, 4.204, 5.692], [0.482, 7.724, 6.335], [7.397, 4.171, 7.702], [2.726, 3.534, 10.058], [7.31, 10.343, 11.586], [9.11, 6.949, 13.833], [4.956, 2.308, 11.037], [7.151, 4.893, 6.255], [1.87, 5.605, 8.57], [2.647, 4.184, 8.581], [4.549, 8.046, 6.593], [10.038, 4.964, 7.566], [7.116, 2.701, 9.785], [4.21, 2.689, 14.675], [5.97, 6.019, 10.015], [0.224, 9.252, 5.79], [8.024, 7.797, 9.873], [6.677, 8.81, 7.706], [2.751, 1.91, 12.522], [1.114, 0.074, 6.243], [10.056, 5.0, 5.935], [2.691, 8.866, 8.496], [0.391, 0.531, 7.611], [4.153, 6.888, 13.427], [3.104, 3.099, 13.547], [0.072, 7.45, 7.91], [1.223, 1.496, 5.462], [10.076, 6.026, 10.046], [8.873, 9.847, 11.698], [8.544, 4.627, 5.431], [2.254, 8.927, 10.062], [0.797, 4.043, 5.455], [0.709, 0.384, 12.23], [3.434, 2.932, 5.746], [6.768, 10.076, 10.062], [5.918, 7.465, 7.224], [4.088, 4.281, 7.845], [10.306, 6.548, 5.453], [8.454, 5.51, 14.285], [8.363, 1.619, 7.796], [0.286, 5.98, 8.591], [7.498, 5.462, 10.233], [2.669, 10.062, 6.296], [4.051, 3.628, 10.953], [9.507, 0.617, 8.419], [7.537, 9.067, 9.051], [5.611, 6.534, 8.516], [2.092, 7.518, 6.283], [8.942, 9.605, 8.523], [4.738, 3.371, 6.649], [7.285, 1.396, 11.994], [9.901, 1.02, 9.954], [7.131, 2.637, 8.186], [1.788, 3.089, 7.708], [8.811, 6.946, 12.221], [5.706, 2.26, 7.419], [6.842, 6.506, 6.287], [6.601, 3.939, 12.279], [5.71, 7.005, 11.263], [10.268, 10.346, 11.026], [7.275, 4.914, 15.171], [4.909, 4.832, 10.316], [3.715, 4.195, 12.48], [0.648, 9.186, 10.276], [8.484, 8.195, 14.766], [2.959, 10.242, 10.902], [2.333, 0.384, 12.286], [8.647, 6.532, 10.656], [1.808, 2.898, 6.071], [3.081, 8.616, 6.931], [1.053, 1.423, 16.406], [2.093, 8.824, 22.565], [8.88, 2.315, 18.244], [5.593, 8.821, 22.561], [7.051, 3.364, 15.552], [0.405, 5.524, 18.358], [2.226, 4.881, 19.036], [3.844, 2.424, 22.127], [3.983, 10.447, 16.818], [3.886, 1.196, 18.395], [2.899, 10.001, 13.515], [7.237, 5.693, 16.588], [3.846, 3.894, 20.736], [7.345, 3.892, 20.746], [5.122, 3.526, 16.202], [2.102, 6.38, 22.51], [2.056, 0.444, 18.852], [0.343, 3.896, 20.749], [7.342, 2.419, 22.132], [5.618, 8.573, 15.273], [7.374, 10.382, 16.546], [9.092, 6.38, 22.517], [3.655, 6.146, 18.417], [0.223, 1.442, 18.342], [1.876, 7.051, 17.916], [4.656, 7.595, 17.485], [0.813, 5.211, 16.382], [2.097, 3.572, 22.557], [7.347, 1.167, 20.546], [5.646, 9.238, 17.175], [3.851, 6.422, 20.551], [0.335, 1.17, 20.551], [9.231, 10.278, 18.578], [5.596, 5.011, 21.034], [0.341, 9.142, 20.752], [7.346, 6.42, 20.555], [7.305, 8.19, 17.962], [3.842, 9.142, 20.745], [9.091, 3.571, 22.565], [9.01, 8.955, 16.966], [1.697, 3.363, 16.33], [3.844, 7.673, 22.138], [4.466, 6.92, 15.317], [0.343, 7.675, 22.145], [9.093, 5.012, 21.041], [3.369, 2.783, 17.29], [5.594, 1.128, 22.497], [7.343, 7.672, 22.141], [3.842, 1.167, 20.546], [0.359, 9.232, 16.157], [7.345, 9.139, 20.747], [5.594, 6.378, 22.511], [0.967, 7.242, 15.967], [0.342, 2.424, 22.135], [2.73, 7.995, 15.489], [5.594, 10.256, 21.028], [0.345, 6.422, 20.56], [9.091, 8.823, 22.569], [2.092, 10.259, 21.034], [5.59, 3.57, 22.558], [7.375, 6.234, 18.422], [3.9, 5.218, 16.534], [5.597, 10.443, 18.898], [8.996, 5.168, 18.964], [2.091, 1.132, 22.502], [9.091, 10.259, 21.035], [7.386, 1.199, 18.282], [2.096, 5.012, 21.035], [1.812, 3.576, 14.347], [9.089, 1.129, 22.508], [0.614, 3.363, 18.064], [5.602, 5.34, 18.897], [2.251, 10.144, 15.562], [4.376, 8.446, 12.111], [2.882, 7.712, 10.846], [9.765, 7.16, 17.391], [0.173, 6.956, 14.17], [5.744, 5.297, 14.655], [6.363, 9.561, 12.63], [5.391, 5.436, 12.668], [7.073, 9.448, 14.397]]}, "structure_after_r2SCAN": {"cell_angstrom": [10.5, 10.5, 28.0], "elements": "O Si O Si O O Si Si O Si O Si O O O O Si O O O O Si Si O O O Si O O O O O Si O O O O Si O O O O Si O O Si Si Si O O O Si O O Si O O O O O O Si Si O O O O O Si Si Si Si O O O O O Hf O Hf O Hf O O O O Hf O O O Hf O O O Hf Hf O O O O O Hf O O O Hf O O O O O Hf Hf Hf Hf Hf Hf O O Hf O O O O Hf Hf O Hf O O Hf O Hf O O O O Hf Hf Hf O O O O Tm Tm O O O O O Mg Mg", "tags": "110001111000001110101000011001101010100010010100000011001001111111111100121211121111221212211211111221221222122112122122212212122222111122121211111111111", "positions_angstrom": [[5.928, 1.74, 17.726], [6.582, 2.611, 11.304], [5.775, 4.204, 5.692], [0.482, 7.724, 6.335], [7.397, 4.171, 7.702], [2.723, 3.515, 10.056], [7.318, 10.258, 11.622], [9.111, 6.537, 13.826], [4.985, 2.259, 10.961], [7.151, 4.893, 6.255], [1.87, 5.605, 8.57], [2.647, 4.184, 8.581], [4.549, 8.046, 6.593], [10.038, 4.964, 7.566], [7.157, 2.672, 9.782], [3.997, 2.57, 14.895], [5.957, 5.994, 9.996], [0.224, 9.252, 5.79], [8.043, 7.785, 9.884], [6.677, 8.81, 7.706], [2.944, 1.643, 12.564], [1.114, 0.074, 6.243], [10.056, 5.0, 5.935], [2.691, 8.866, 8.496], [0.391, 0.531, 7.611], [4.053, 6.658, 13.328], [3.088, 2.883, 13.571], [0.072, 7.45, 7.91], [1.223, 1.496, 5.462], [10.068, 6.001, 10.042], [8.893, 9.787, 11.709], [8.544, 4.627, 5.431], [2.248, 8.839, 10.048], [0.797, 4.043, 5.455], [0.74, 0.294, 12.232], [3.434, 2.932, 5.746], [6.76, 10.031, 10.093], [5.918, 7.465, 7.224], [4.088, 4.281, 7.845], [10.306, 6.548, 5.453], [8.52, 5.086, 14.325], [8.363, 1.619, 7.796], [0.286, 5.98, 8.591], [7.475, 5.421, 10.175], [2.669, 10.062, 6.296], [4.048, 3.552, 10.954], [9.507, 0.617, 8.419], [7.537, 9.067, 9.051], [5.611, 6.534, 8.516], [2.092, 7.518, 6.283], [8.942, 9.605, 8.523], [4.738, 3.371, 6.649], [7.261, 1.312, 11.998], [9.913, 0.983, 9.967], [7.131, 2.637, 8.186], [1.788, 3.089, 7.708], [8.744, 6.714, 12.244], [5.706, 2.26, 7.419], [6.842, 6.506, 6.287], [6.655, 3.858, 12.27], [5.736, 6.982, 11.244], [10.279, 10.293, 11.018], [7.2, 4.396, 14.886], [4.892, 4.821, 10.4], [3.725, 3.986, 12.528], [0.647, 9.125, 10.27], [8.478, 7.749, 14.802], [2.978, 10.117, 10.897], [2.351, 0.201, 12.294], [8.622, 6.472, 10.631], [1.808, 2.898, 6.071], [3.081, 8.616, 6.931], [1.243, 0.959, 16.302], [2.156, 8.221, 22.47], [8.991, 1.693, 17.914], [5.657, 8.219, 22.466], [6.793, 2.841, 15.037], [0.454, 4.924, 18.29], [2.299, 4.344, 18.949], [3.907, 1.821, 22.032], [4.061, 9.997, 16.716], [3.96, 0.674, 18.329], [2.863, 9.714, 13.472], [7.025, 4.709, 16.55], [3.91, 3.291, 20.641], [7.409, 3.29, 20.65], [5.286, 3.15, 16.401], [2.165, 5.778, 22.414], [2.139, -0.14, 18.744], [0.406, 3.294, 20.654], [7.406, 1.817, 22.037], [5.593, 8.19, 15.164], [7.436, 9.826, 16.504], [9.156, 5.777, 22.422], [3.665, 5.676, 18.327], [0.335, 0.899, 18.181], [1.853, 6.539, 17.914], [4.612, 7.146, 17.396], [0.924, 4.701, 16.337], [2.16, 2.969, 22.462], [7.411, 0.564, 20.45], [5.671, 8.729, 17.092], [3.915, 5.819, 20.456], [0.399, 0.568, 20.456], [9.228, 9.691, 18.598], [5.659, 4.408, 20.938], [0.404, 8.539, 20.656], [7.41, 5.817, 20.459], [7.273, 7.512, 17.805], [3.905, 8.539, 20.649], [9.155, 2.968, 22.47], [9.006, 8.375, 16.937], [1.921, 2.912, 16.231], [3.908, 7.07, 22.043], [4.451, 6.53, 15.194], [0.406, 7.072, 22.05], [9.157, 4.409, 20.946], [3.516, 2.361, 17.419], [5.658, 0.525, 22.402], [7.407, 7.069, 22.046], [3.906, 0.564, 20.45], [0.362, 8.735, 16.237], [7.409, 8.536, 20.652], [5.658, 5.775, 22.416], [0.975, 6.735, 15.956], [0.405, 1.821, 22.04], [2.688, 7.541, 15.461], [5.658, 9.653, 20.933], [0.409, 5.82, 20.464], [9.155, 8.22, 22.474], [2.155, 9.656, 20.939], [5.654, 2.967, 22.463], [7.439, 5.57, 18.279], [3.918, 4.799, 16.448], [5.653, 9.878, 18.822], [9.044, 4.524, 18.873], [2.155, 0.529, 22.407], [9.155, 9.656, 20.94], [7.511, 0.605, 18.243], [2.16, 4.41, 20.94], [1.678, 3.228, 14.248], [9.153, 0.526, 22.413], [0.756, 2.794, 17.973], [5.627, 4.738, 18.783], [2.273, 9.659, 15.532], [4.337, 8.319, 12.128], [2.858, 7.603, 10.813], [9.701, 6.528, 17.302], [0.173, 6.554, 14.153], [5.882, 5.25, 14.447], [6.412, 9.424, 12.662], [5.384, 5.337, 12.543], [7.119, 9.084, 14.399]]}, "notes_on_the_results": {"known_limit": "Where our DFT code holds a lanthanide's 4f shell in the core, it uses pslibrary's PAW files with an added f projector. That projector was set by agreement with VASP, so a repeat in VASP isn't wholly independent. "}, "run_times": ["melt and quench of 2 cells with the learned potential PET-MAD, 64 runs (153 atoms): 1,889 to 3,567 s each on 4 vCPUs (AMD EPYC, Intel Xeon).", "r²SCAN relaxation in our DFT code, 128 runs (153 atoms): 100 to 646 s each on 16 vCPUs (AMD EPYC, Intel Xeon).", "HSE06 single point in our DFT code, 4 runs (153 atoms): 414 to 759 s each on 16 vCPUs (AMD EPYC)."]}